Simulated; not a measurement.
{"formula": "SrFe2C2", "space_group": "I4/mmm", "property": "magnetic ground state among collinear orders", "method": {"name": "r²SCAN", "program": "dft", "known_error": "On metals of V to Ni other than oxides and halides in our tests, it told rightly whether a magnet has a net moment or is an antiferromagnet in 82 of 96, made strong magnets' net moments 14% too large on average, and gave moments to 13 of 22 that have no magnetic order. Its competing phases and elements may have used any of our builds. Put on one zero, their energies agreed within 0.13 meV per atom in nine of ten, but about one magnetic run in fifty ended in another state."}, "notes": ["The moments are spins alone, and a site's is that within a sphere whose radius is about 0.4 of its atom's shortest bond.", "r²SCAN puts the magnetic metals Cr, Fe and Co too low in energy beside many of their compounds, so one that has been made can seem unstable, most of all where that element is among its competing phases.", "Plain r²SCAN's moments in the antiferromagnetic metals that we tested were about right where the measured ones are large, but 1 to 2 μB too high where those are about 2 μB or less. Plain r²SCAN also gives moments, small or large, to many metals that have no magnetic order."], "caution": "Some of these results are doubtful; see the notes after them.", "values": {"magnetic_order": "antiferromagnetic", "kind_of_order_is_decided_in_this_method": true, "net_moment_μB_per_formula_unit": 0.0, "site_moments_μB": {"Fe": [1.32, -1.32]}, "list_of_orders": [{"order": "spins opposed in all of the Fe–Fe pairs at 2.46 Å and half at 5.22 Å", "energy_meV_per_magnetic_atom": -42}, {"order": "the ground state's order (spins opposed in all of the Fe–Fe pairs at 2.46 Å and all at 5.22 Å)", "energy_meV_per_magnetic_atom": -42}, {"order": "spins opposed in all of the Fe–Fe pairs at 2.46 Å and none at 5.22 Å", "energy_meV_per_magnetic_atom": -38}, {"order": "spins opposed in half of the Fe–Fe pairs at 2.46 Å and half at 5.22 Å (0.5 μB on Fe)", "energy_meV_per_magnetic_atom": -3.5}, {"order": "no moments", "energy_meV_per_magnetic_atom": 0}]}, "structure": {"cell": {"a": 3.527, "c": 10.436}, "sites": [["Sr", "2a", 0, 0, 0], ["Fe", "4d", 0, 0.5, 0.25], ["C", "4e", 0, 0, 0.323]], "relaxed_in": "r²SCAN", "starting_structure": "a calculated one, made by putting other elements into a structure from the Materials Project or the Crystallography Open Database and relaxing it with the learned potential PET-OMat"}, "ground_state": {"method": "r²SCAN", "program": "dft", "energy_above_hull_meV_per_atom": 142}, "notes_on_the_results": {"notes": ["By their coarse meshes of k-points, the list's energies can be several meV off.", "Spins are opposed in all of the Fe–Fe pairs at 2.49 Å and in none at 3.53 Å. The spins form alternating (101) layers, 1.7 Å apart.", "This is the lowest state found from 16 collinear starts. The list's distances and energies, per Fe, are from rougher runs with fewer k-points, on the structure relaxed from parallel spins. With the two compared states relaxed and with the full k-points, this state lies 55 meV per Fe below parallel spins. The order that is lowest in the list ends 1.8 meV per Fe above this one. The list leaves out further states, from −2.6 up."]}}